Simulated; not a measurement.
{"formula": "C4H5AgN4O3", "space_group": "P2_1", "property": "electric field gradients and quadrupole couplings", "method": {"name": "r²SCAN+rVV10", "program": "dft", "known_error": "In our tests on 74 crystals, 83 quadrupole couplings of various elements lay typically 10% from the measured ones, and within 25% four times in five, though small ones can be far off."}, "notes": ["The gradients are for atoms at rest. Vzz is the tensor's principal value of largest size. A coupling is the size of eQVzz/h, for the isotope's tabulated quadrupole moment Q (Stone, IAEA, INDC(NDS)-0833, 2021). A site's number counts its element's sites in the structure's order.", "Our tests had no ²H, and no ¹⁴N in a molecule. Where water or a CH₃, NH₃ or NH₄ group turns, a measured coupling is an average, and can be far smaller.", "The remaining notes are on the crystal's structure and ground state.", "r²SCAN+rVV10 puts Cu's and Ag's filled d levels too high, so such a compound's gap is typically 0.6 to 1.1 eV too narrow, and can close."], "caution": "Some of these results are doubtful; see the notes after them.", "values": {"sites": {"Ag1": {"Vzz_1e21_V_per_m2": -17.0, "asymmetry": 0.68}, "Ag2": {"Vzz_1e21_V_per_m2": -18.6, "asymmetry": 0.49}, "C1": {"Vzz_1e21_V_per_m2": -2.22, "asymmetry": 0.4}, "C2": {"Vzz_1e21_V_per_m2": -2.25, "asymmetry": 0.4}, "C3": {"Vzz_1e21_V_per_m2": 3.33, "asymmetry": 0.94}, "C4": {"Vzz_1e21_V_per_m2": -2.18, "asymmetry": 0.97}, "C5": {"Vzz_1e21_V_per_m2": 3.26, "asymmetry": 0.97}, "C6": {"Vzz_1e21_V_per_m2": -2.14, "asymmetry": 0.99}, "C7": {"Vzz_1e21_V_per_m2": 2.48, "asymmetry": 0.69}, "C8": {"Vzz_1e21_V_per_m2": 2.48, "asymmetry": 0.7}, "O1": {"Vzz_1e21_V_per_m2": 21.3, "asymmetry": 0.91, "isotope": "17O", "quadrupole_coupling_size_MHz": 13.2, "highest_NQR_line_MHz": 3.54}, "O2": {"Vzz_1e21_V_per_m2": 22.2, "asymmetry": 0.64, "isotope": "17O", "quadrupole_coupling_size_MHz": 13.7, "highest_NQR_line_MHz": 3.86}, "O3": {"Vzz_1e21_V_per_m2": 21.2, "asymmetry": 0.86, "isotope": "17O", "quadrupole_coupling_size_MHz": 13.1, "highest_NQR_line_MHz": 3.55}, "O4": {"Vzz_1e21_V_per_m2": 21.0, "asymmetry": 0.94, "isotope": "17O", "quadrupole_coupling_size_MHz": 13.0, "highest_NQR_line_MHz": 3.47}, "O5": {"Vzz_1e21_V_per_m2": 21.4, "asymmetry": 0.72, "isotope": "17O", "quadrupole_coupling_size_MHz": 13.3, "highest_NQR_line_MHz": 3.67}, "O6": {"Vzz_1e21_V_per_m2": 21.4, "asymmetry": 0.71, "isotope": "17O", "quadrupole_coupling_size_MHz": 13.3, "highest_NQR_line_MHz": 3.69}, "N1": {"Vzz_1e21_V_per_m2": -0.29, "asymmetry": 0.79, "Vzz_axis": "at 87° to its shortest bond (to O)", "isotope": "14N", "quadrupole_coupling_size_MHz": 0.145, "highest_NQR_line_MHz": 0.138}, "N2": {"Vzz_1e21_V_per_m2": 0.69, "asymmetry": 0.6, "Vzz_axis": "towards a neighbouring O", "isotope": "14N", "quadrupole_coupling_size_MHz": 0.339, "highest_NQR_line_MHz": 0.305}, "N3": {"Vzz_1e21_V_per_m2": -7.48, "asymmetry": 0.51, "Vzz_axis": "at 59° to its shortest bond (to C)", "isotope": "14N", "quadrupole_coupling_size_MHz": 3.7, "highest_NQR_line_MHz": 3.24}, "N4": {"Vzz_1e21_V_per_m2": -7.38, "asymmetry": 0.5, "Vzz_axis": "at 59° to its shortest bond (to C)", "isotope": "14N", "quadrupole_coupling_size_MHz": 3.65, "highest_NQR_line_MHz": 3.19}, "N5": {"Vzz_1e21_V_per_m2": -7.48, "asymmetry": 0.36, "Vzz_axis": "at 85° to the line to its nearest atom, an H", "isotope": "14N", "quadrupole_coupling_size_MHz": 3.69, "highest_NQR_line_MHz": 3.1}, "N6": {"Vzz_1e21_V_per_m2": -7.37, "asymmetry": 0.36, "Vzz_axis": "at 86° to the line to its nearest atom, an H", "isotope": "14N", "quadrupole_coupling_size_MHz": 3.64, "highest_NQR_line_MHz": 3.06}, "N7": {"Vzz_1e21_V_per_m2": -5.62, "asymmetry": 0.27, "Vzz_axis": "at 56° to its shortest bond (to C)", "isotope": "14N", "quadrupole_coupling_size_MHz": 2.78, "highest_NQR_line_MHz": 2.27}, "N8": {"Vzz_1e21_V_per_m2": -5.2, "asymmetry": 0.33, "Vzz_axis": "at 56° to its shortest bond (to C)", "isotope": "14N", "quadrupole_coupling_size_MHz": 2.57, "highest_NQR_line_MHz": 2.14}, "H1": {"Vzz_1e21_V_per_m2": 2.87, "asymmetry": 0.09, "isotope": "2H", "quadrupole_coupling_size_MHz": 0.199, "highest_NQR_line_MHz": 0.153}, "H2": {"Vzz_1e21_V_per_m2": 2.86, "asymmetry": 0.09, "isotope": "2H", "quadrupole_coupling_size_MHz": 0.198, "highest_NQR_line_MHz": 0.153}, "H3": {"Vzz_1e21_V_per_m2": 2.68, "asymmetry": 0.08, "isotope": "2H", "quadrupole_coupling_size_MHz": 0.185, "highest_NQR_line_MHz": 0.143}, "H4": {"Vzz_1e21_V_per_m2": 3.14, "asymmetry": 0.19, "isotope": "2H", "quadrupole_coupling_size_MHz": 0.217, "highest_NQR_line_MHz": 0.173}, "H5": {"Vzz_1e21_V_per_m2": 3.16, "asymmetry": 0.19, "isotope": "2H", "quadrupole_coupling_size_MHz": 0.218, "highest_NQR_line_MHz": 0.174}, "H6": {"Vzz_1e21_V_per_m2": 3.32, "asymmetry": 0.19, "isotope": "2H", "quadrupole_coupling_size_MHz": 0.229, "highest_NQR_line_MHz": 0.183}, "H7": {"Vzz_1e21_V_per_m2": 2.73, "asymmetry": 0.12, "isotope": "2H", "quadrupole_coupling_size_MHz": 0.189, "highest_NQR_line_MHz": 0.147}, "H8": {"Vzz_1e21_V_per_m2": 2.76, "asymmetry": 0.09, "isotope": "2H", "quadrupole_coupling_size_MHz": 0.19, "highest_NQR_line_MHz": 0.147}, "H9": {"Vzz_1e21_V_per_m2": 3.25, "asymmetry": 0.19, "isotope": "2H", "quadrupole_coupling_size_MHz": 0.225, "highest_NQR_line_MHz": 0.179}, "H10": {"Vzz_1e21_V_per_m2": 2.76, "asymmetry": 0.12, "isotope": "2H", "quadrupole_coupling_size_MHz": 0.191, "highest_NQR_line_MHz": 0.149}}}, "structure": {"cell": {"a": 3.482, "b": 15.389, "c": 12.691, "beta": 97.88}, "sites": [["Ag", "2a", 0.0377, 0.0009, 0], ["Ag", "2a", 0.4139, 0.8717, 0.4875], ["C", "2a", 0.2164, 0.0206, 0.7675], ["C", "2a", 0.2595, 0.5197, 0.777], ["C", "2a", 0.2855, 0.9912, 0.6694], ["C", "2a", 0.3321, 0.3818, 0.8459], ["C", "2a", 0.3806, 0.4906, 0.6846], ["C", "2a", 0.4151, 0.8887, 0.8402], ["C", "2a", 0.4896, 0.858, 0.7396], ["C", "2a", 0.4639, 0.3514, 0.7517], ["O", "2a", 0.0675, 0.7733, 0.9947], ["O", "2a", 0.0401, 0.2582, 0.4696], ["O", "2a", 0.1269, 0.6657, 0.4147], ["O", "2a", 0.1352, 0.1203, 0.4497], ["O", "2a", 0.1595, 0.154, 0.0811], ["O", "2a", 0.2092, 0.6492, 0.0717], ["N", "2a", 0.0393, 0.6927, 0.995], ["N", "2a", 0.0158, 0.1799, 0.5023], ["N", "2a", 0.23, 0.4636, 0.8574], ["N", "2a", 0.2756, 0.9673, 0.8528], ["N", "2a", 0.3718, 0.2779, 0.2703], ["N", "2a", 0.4317, 0.7685, 0.2567], ["N", "2a", 0.4134, 0.9104, 0.6539], ["N", "2a", 0.4774, 0.4072, 0.6702], ["H", "2a", 0.1088, 0.0853, 0.7789], ["H", "2a", 0.1796, 0.5866, 0.7878], ["H", "2a", 0.2323, 0.0331, 0.6003], ["H", "2a", 0.3232, 0.7464, 0.3224], ["H", "2a", 0.2782, 0.2595, 0.3396], ["H", "2a", 0.299, 0.2409, 0.2043], ["H", "2a", 0.3053, 0.3368, 0.9099], ["H", "2a", 0.3977, 0.5347, 0.6192], ["H", "2a", 0.3991, 0.73, 0.191], ["H", "2a", 0.4656, 0.8462, 0.9084]], "relaxed_in": "r²SCAN+rVV10", "starting_structure": "a measured one from the Crystallography Open Database"}, "ground_state": {"method": "r²SCAN+rVV10", "program": "dft", "energy_above_hull_meV_per_atom": 422, "magnetic_order": "none"}, "notes_on_the_results": {"notes": ["By Löwdin's projections, N3's p orbital along the axis of Vzz holds 1.57 electrons, and the two across it 1.17 each on average; N4's p orbital along the axis of Vzz holds 1.57 electrons, and the two across it 1.17 each on average; N5's p orbital along the axis of Vzz holds 1.66 electrons, and the two across it 1.29 each on average. These counts move charge from anions to cations, so they compare only between sites with like neighbours, and to about 0.03 electron. In our tests such counts followed large changes of a gradient, but not always those of about 10%.", "Where the asymmetry is near 1, Vzz's sign and axis say little."]}, "run_times": {"this_property": ["r²SCAN+rVV10 single point with electric field gradients (68 atoms, 60 k-points): 42 s on 16 vCPUs (AMD EPYC).", "r²SCAN+rVV10 single point (68 atoms, 60 k-points): 73 s on 16 vCPUs (AMD EPYC).", "Together these used 31 vCPU-minutes."]}}